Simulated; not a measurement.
{"title": "Dissociative adsorption, on bare wurtzite ZnO(10-10): BCl₃ dissociates at its bond to Cl", "sort": "dissociative adsorption", "process": "Steps of this sort occur in chemical vapour and atomic layer deposition. These molecules and this surface are one of many combinations that were calculated for comparison, and need not be a working process.", "equation": "BCl₃ → BCl₂* + Cl*", "notation": "A star marks what is bound to the surface.", "surface": "bare wurtzite ZnO(10-10)", "molecules": ["BCl₃, boron trichloride"], "series": [{"series": "on several surfaces: BCl₃ dissociates at its bond to Cl", "what_changes": "the surface", "here": "bare wurtzite ZnO(10-10)"}, {"series": "on bare wurtzite ZnO(10-10): MCl₃ dissociates at its bond to Cl", "what_changes": "the central atom M", "here": "B"}], "method": {"slab": "The slab was cut from the bulk crystal, with 4 bilayers, of which the lowest 2 are held. Its back is bare and relaxed. The cell has r²SCAN+rVV10's own lattice constants. For this record DFT relaxed all but the 64 held atoms of the slab's 128 (Zn₆₄O₆₄), in a periodic cell of 12.90 by 10.39 Å at 90° (1.34 nm²) that is 25 Å high. Any DFT that went into making the slab beforehand, as for its lattice constants, was done in our DFT code, another plane-wave PAW code.", "dft": "Plane-wave PAW DFT in VASP 6.6.1, with a cutoff of 500 eV, the Γ point alone, Gaussian smearing of 0.01 eV and a dipole correction. Each gas is one molecule in a box, at the same cutoff. The PAW datasets are VASP's B_GW, Cl_h, O_GW_new and Zn_GW, whose projectors are applied in real space on slabs. Structures were converged on r²SCAN+rVV10's own forces, to 0.03 eV/Å unless a doubt says otherwise, by our optimiser, in which a learned potential only chooses the next point, or for some of this step's minima by a preconditioned L-BFGS on DFT's forces alone. Each energy is then a single point from a fresh start, with its total moment held at a whole number. Where a closed shell on a slab had orbitals that polarise easily, or a narrow gap, a start with opposed moments was tried too, and a triplet if that won, if the gap was narrow or, in r²SCAN+rVV10, if one atom had filled and empty levels close together. A molecule with a small gap was tried at other total moments. Other methods began from r²SCAN+rVV10's moments, and on a slab kept an open shell's total. The lowest state is given, and that search can miss a lower one. The values in HSE06-D3(BJ), rev-vdW-DF2 and RPBE are such single points on r²SCAN+rVV10's structures, and not those methods' own minima or saddles. RPBE has no dispersion term, so can put a state that dispersion binds, as it does a large adsorbed molecule, far too high. Short launches in RPBE start each run, seed its spins, and print the charges of r²SCAN+rVV10's orbitals, which they then hold still. Their energies and forces, of which VASP can warn, aren't used.", "search": "Paths were searched with the potential PET-MAD (PET-MAD-S 1.6, learned from r²SCAN without spin), with D3(BJ) added. From 8 choices of reacting atoms it relaxed 192 poses with the bonds half made, tried to climb from 7 of them to saddles, and drove the bonds from 20 other starts, and found 27 paths, repeats included. The choices were of these sorts: with the molecule's B brought to an O atom bonded to three Zn, and its Cl to a Zn atom bonded to three O, across the bond between those; with the molecule's B brought to an O atom bonded to three Zn, and its Cl to a Zn atom bonded to three O; with the molecule's B brought to an O atom bonded to four Zn, and its Cl to a Zn atom bonded to three O, across the bond between those. A second learned potential made 126 further searches for saddles and relaxed 200 poses of the adsorbed gas. 4 of the lowest paths were then tried in DFT. The record gives one that runs downhill from the gas if there is one, and otherwise the lowest, preferring those without side reactions. Each saddle has a negative curvature in DFT, and was followed down on both sides. A lower path, or another reaction altogether, may exist. Any barrier between the gas and the path's start wasn't searched for in DFT. For the product, DFT also began from a like step's form, with this step's elements put in and relaxed on a learned potential.", "zero_point_terms": "They are harmonic, from the vibrations of 10 atoms at and around the reacting bonds, with all the others held. Each is for r²SCAN+rVV10's own states, and needn't suit a method whose value is between others. DFT's are from central differences of 0.03 Å, which soften the turning of an X–H, so that a free H₂'s or HF's reads up to about 200i cm⁻¹. "}, "known_errors": ["This sort of step missed our check against measurements. Against 2 measured activation energies of water's and methanol's sticking on Si(001), with zero-point terms added, r²SCAN+rVV10 was off by 0.45 eV on average (123% of their mean size), and too low in each. On the same structures the error was 0.27 eV (74%) in HSE06-D3(BJ), 0.33 eV (92%) in rev-vdW-DF2, 0.15 eV (40%) in RPBE. An apparent activation energy of sticking is only a rough measure of the saddle's energy from the gas. No precursor was checked. These checks, and any counts of repeated searches, are from calculations in our DFT code, another code. On our DFT code's structures for 81 cases, VASP's barriers and energies differed from that code's by a mean 0.016 eV in r²SCAN+rVV10 (1.4% of their mean size), by 0.009 eV or less in HSE06-D3(BJ) and RPBE (under 1%), and by 0.031 eV in rev-vdW-DF2 (3%). In the 38 quickest of 64 cases that were repeated whole, r²SCAN+rVV10's values differed by a median 0.013 eV (1%). But three of those searches ended with another path or site, and had values up to fourfold, or 1.5 eV, apart.", "In 97 random steps of this kind, searched with one potential, a second search with twice the tries found a path more than 0.1 eV lower, or one with no barrier, in 16, where barriers averaged 0.9 eV. Three slower ones hadn't ended, and neither search can find a mechanism that wasn't among its routes.", "In our DFT code, a finer k-mesh moved barriers and reaction energies by under 0.01 eV on average (under 1%), and by 0.17 eV at most.", "Energies are electronic ones, extrapolated to no smearing, with no zero-point, thermal or entropy terms and no spin–orbit coupling. They hold for this slab and coverage, and the slab's size wasn't varied for this case."], "reacting_bonds": {"site_and_mechanism": "with the molecule's B brought to an O atom bonded to three Zn, and its Cl to a Zn atom bonded to three O, across the bond between those", "bonds_to_form": ["B129–O128", "Cl130–Zn120"], "bonds_to_break": ["B129–Cl130"], "bonds_free_to_break_or_stay": ["O128–Zn120"]}, "outcome": "One saddle was found on the path.", "values": [{"quantity": "barrier", "definition": "The energy of the saddle less that of the path's start.", "eV": {"r²SCAN+rVV10": 0.03, "HSE06-D3(BJ)": 0.07, "rev-vdW-DF2": 0.04, "RPBE": 0.02}, "agreement": "The slab's 3 methods with dispersion span 0.04 eV.", "zero_point_term_to_add_eV": {"r²SCAN+rVV10": -0.01}}, {"quantity": "saddle's energy from the gas", "definition": "The energy of the saddle less that of the reactants apart. It's negative where the saddle lies below the gas's level.", "eV": {"r²SCAN+rVV10": -2.59, "HSE06-D3(BJ)": -2.67, "rev-vdW-DF2": -2.28, "RPBE": -1.21}, "agreement": "The slab's 3 methods with dispersion agree on the sign, and span 0.39 eV, or 15% of r²SCAN+rVV10's value. RPBE, without dispersion, has the same sign as r²SCAN+rVV10.", "zero_point_term_to_add_eV": {"r²SCAN+rVV10": 0.02}}, {"quantity": "reverse barrier", "definition": "The energy of the saddle less that of the path's end.", "eV": {"r²SCAN+rVV10": 0.42, "HSE06-D3(BJ)": 0.37, "rev-vdW-DF2": 0.39, "RPBE": 0.53}, "agreement": "The slab's 3 methods with dispersion span 0.05 eV, or 12% of r²SCAN+rVV10's value.", "zero_point_term_to_add_eV": {"r²SCAN+rVV10": -0.02}}, {"quantity": "adsorption energy", "definition": "The energy of the path's start less that of the reactants apart. It's negative where the gas binds. In that state O128–B129 formed already, though none of the step's bonds has parted. Places near the reacting sites were searched, and DFT also began from the lowest pose of a separate search over the whole face.", "eV": {"r²SCAN+rVV10": -2.62, "HSE06-D3(BJ)": -2.74, "rev-vdW-DF2": -2.31, "RPBE": -1.23}, "agreement": "The slab's 3 methods with dispersion agree on the sign, and span 0.43 eV, or 16% of r²SCAN+rVV10's value. RPBE, without dispersion, has the same sign as r²SCAN+rVV10.", "zero_point_term_to_add_eV": {"r²SCAN+rVV10": 0.03}}, {"quantity": "reaction energy", "definition": "The energy of the path's end less that of the reactants apart. It's negative where the step releases energy. The product is the minimum in which this path ends, and may not be the lowest.", "eV": {"r²SCAN+rVV10": -3.01, "HSE06-D3(BJ)": -3.04, "rev-vdW-DF2": -2.66, "RPBE": -1.74}, "agreement": "The slab's 3 methods with dispersion agree on the sign, and span 0.38 eV, or 13% of r²SCAN+rVV10's value. RPBE, without dispersion, has the same sign as r²SCAN+rVV10.", "zero_point_term_to_add_eV": {"r²SCAN+rVV10": 0.03}}, {"quantity": "reaction energy to the lowest product found", "definition": "The same equation's energy, to the lowest product found, which DFT relaxed from a form that this or a like step had reached. This case's series take this value. Its route or site, before it relaxed: with a four-fold B on two O, one of which has left a Zn, and both its Cl bridging to Zn. In it Zn114 is bonded to O122, O106, O108 and Cl130; Zn120 is bonded to O112, O106, O128 and Cl130; O126 is bonded to B129, Zn102, Zn118 and Zn104; O128 is bonded to B129, Zn104 and Zn120; B129 is bonded to O128, O126, Cl131 and Cl132; Cl130 is bonded to Zn120 and Zn114.", "eV": {"r²SCAN+rVV10": -3.43, "HSE06-D3(BJ)": -3.53, "rev-vdW-DF2": -3.11, "RPBE": -2.26}, "agreement": "The slab's 3 methods with dispersion agree on the sign, and span 0.42 eV, or 12% of r²SCAN+rVV10's value. RPBE, without dispersion, has the same sign as r²SCAN+rVV10."}], "rate_constants": {"about": "log₁₀ of rates in s⁻¹ over one saddle at one site, by harmonic transition-state theory. Each takes its method's energies, and r²SCAN+rVV10's quantum vibrations of the atoms that the zero-point terms cover, with those under 50 cm⁻¹ raised to that. The spread is that of the methods with dispersion. It isn't the whole error, since tunnelling, other paths, anharmonic motion and the other atoms' entropy are left out. None is given where a barrier is too low for the theory, or from a molecule that the method binds by under 3kT. They haven't been checked against measurements, and aren't rates of growth or etching.", "tables": [{"of": "From the path's start over the saddle. The molecule can desorb instead, so this doesn't rank gases by how readily they react.", "rates": [{"celsius": 100, "log10_per_second": {"r²SCAN+rVV10": null, "HSE06-D3(BJ)": 11.9, "rev-vdW-DF2": null, "RPBE": null}}]}, {"of": "Backwards from the path's end over the saddle.", "rates": [{"celsius": 100, "log10_per_second": {"r²SCAN+rVV10": 6.8, "HSE06-D3(BJ)": 7.4, "rev-vdW-DF2": 7.2, "RPBE": 5.4}, "spread_in_decades": 0.6}, {"celsius": 200, "log10_per_second": {"r²SCAN+rVV10": 7.9, "HSE06-D3(BJ)": 8.5, "rev-vdW-DF2": 8.3, "RPBE": 6.8}, "spread_in_decades": 0.6}, {"celsius": 300, "log10_per_second": {"r²SCAN+rVV10": 8.7, "HSE06-D3(BJ)": 9.1, "rev-vdW-DF2": 9.0, "RPBE": 7.8}, "spread_in_decades": 0.4}, {"celsius": 400, "log10_per_second": {"r²SCAN+rVV10": 9.2, "HSE06-D3(BJ)": 9.6, "rev-vdW-DF2": 9.5, "RPBE": 8.4}, "spread_in_decades": 0.4}]}]}, "notes": ["HSE06-D3(BJ)'s exact exchange is on VASP's coarser grid (PRECFOCK = Fast). "], "states": {"about": "All of these are r²SCAN+rVV10's, unless a key names another method. An atom's number is its place in the cell, and a bonded neighbour is any atom within about 1.3 times the sum of the covalent radii, which at a saddle can be a mere contact. Energies count from the surface before the step, with any arriving gas far away. An imaginary wavenumber is from DFT's curvature along a direction that the optimiser's model gave, so its size is roughly a lower limit. Stiff vibrations are the harmonic ones above 1300 cm⁻¹, of the atoms around the reacting bonds alone. A slab's gap and edges are those of the whole thin slab at its k-points, surface states and underside included, so they aren't the material's own. Where a molecule has no bound empty level, its LUMO is a state of its box. The dipole is the whole cell's, and is positive where its positive end is on top. Bader's charges are from VASP's smooth valence density, in basins that critic2 found, and in tests lay up to 0.23 e from those of our DFT code (about 6% of Si's, and 10% of H's). ", "in_order": [{"state": "the surface before the step", "is": "a minimum", "lengths_Å": {"O128–Zn120": 1.84}, "bonded_neighbours_Å": {"Zn120": "O128 1.84, O106 1.91, O112 1.91", "O128": "Zn120 1.84, Zn98 1.91, Zn104 1.91"}, "bader_charges_e": {"Zn120": 1.22, "O128": -1.22}, "gap_eV": {"r²SCAN+rVV10": 1.23, "HSE06-D3(BJ)": 2.51}, "band_edges_from_the_vacuum_eV": {"r²SCAN+rVV10": {"highest_filled": -5.91, "lowest_empty": -4.68}, "HSE06-D3(BJ)": {"highest_filled": -6.72, "lowest_empty": -4.21}}, "dipole_e_Å": -0.02}, {"state": "the arriving gas", "is": "a molecule of BCl₃", "lengths_Å": {"B129–Cl130": 1.74}, "bonded_neighbours_Å": {"B129": "Cl130 1.74, Cl131 1.74, Cl132 1.74", "Cl130": "B129 1.74"}, "bader_charges_e": {"B129": 2.09, "Cl130": -0.69}, "homo_lumo_gap_eV": {"r²SCAN+rVV10": 5.67, "HSE06-D3(BJ)": 6.54}}, {"state": "the path's start", "is": "a minimum", "energy_eV": -2.62, "lengths_Å": {"B129–O128": 1.4, "Cl130–Zn120": 2.39, "B129–Cl130": 2.01, "O128–Zn120": 2.09}, "bonded_neighbours_Å": {"Zn120": "O112 1.91, O106 1.91, O128 2.09, Cl130 2.39", "O128": "B129 1.40, Zn104 2.02, Zn98 2.07, Zn120 2.09", "B129": "O128 1.40, Cl131 1.81, Cl132 1.93, Cl130 2.01", "Cl130": "B129 2.01, Zn120 2.39"}, "bader_charges_e": {"Zn120": 1.27, "O128": -1.48, "B129": 2.12, "Cl130": -0.62, "sum over the atoms from the gas": 0.12}, "gap_eV": {"r²SCAN+rVV10": 1.27, "HSE06-D3(BJ)": 2.55}, "dipole_e_Å": -0.27, "other_bonds_since_the_reactants": "Zn119–Cl132 formed"}, {"state": "the saddle", "is": "a saddle", "energy_eV": -2.59, "lengths_Å": {"B129–O128": 1.38, "Cl130–Zn120": 2.31, "B129–Cl130": 2.27, "O128–Zn120": 2.15}, "angles_deg": {"Cl130–B129–O128": 97, "Zn120–O128–B129": 99, "B129–Cl130–Zn120": 73, "O128–Zn120–Cl130": 78}, "bonded_neighbours_Å": {"Zn120": "O112 1.91, O106 1.93, O128 2.15, Cl130 2.31", "O128": "B129 1.38, Zn104 2.04, Zn98 2.07, Zn120 2.15", "B129": "O128 1.38, Cl131 1.79, Cl132 1.87, Cl130 2.27", "Cl130": "B129 2.27, Zn120 2.31"}, "bader_charges_e": {"Zn120": 1.26, "O128": -1.5, "B129": 2.11, "Cl130": -0.58, "sum over the atoms from the gas": 0.15}, "gap_eV": {"r²SCAN+rVV10": 1.27, "HSE06-D3(BJ)": 2.56}, "dipole_e_Å": -0.26, "other_bonds_since_the_reactants": "Zn119–Cl132 formed"}, {"state": "the path's end", "is": "a minimum", "energy_eV": -3.01, "lengths_Å": {"B129–O128": 1.33, "Cl130–Zn120": 2.3, "B129–Cl130": 3.45, "O128–Zn120": 2.23}, "stiff_vibrations_per_cm": [1328], "bonded_neighbours_Å": {"Zn120": "O112 1.93, O106 1.94, O128 2.23, Cl130 2.30", "O128": "B129 1.33, Zn98 2.14, Zn104 2.15, Zn120 2.23", "B129": "O128 1.33, Cl131 1.75, Cl132 1.82", "Cl130": "Zn120 2.30, Zn114 2.40"}, "bader_charges_e": {"Zn120": 1.26, "O128": -1.5, "B129": 2.18, "Cl130": -0.6, "sum over the atoms from the gas": 0.21}, "gap_eV": {"r²SCAN+rVV10": 1.27, "HSE06-D3(BJ)": 2.55}, "dipole_e_Å": -0.11, "other_bonds_since_the_reactants": "Zn114–Cl130 and Zn119–Cl132 formed"}]}, "structures": {"about": "Positions in Å of the reacting groups and the atoms that hold them, with the vacuum along +z. The slab is periodic in its plane, so two bonded atoms may be printed a cell apart. The minima and saddles are r²SCAN+rVV10's.", "the path's start": "Zn98 12.95 10.40 14.40; Zn104 9.57 10.42 14.41; O106 12.91 7.13 14.36; O112 9.76 7.14 14.46; Zn114 14.51 7.93 15.05; Zn119 11.37 13.05 15.32; Zn120 11.37 7.72 15.32; O128 11.23 9.80 15.38; B129 11.25 9.99 16.77; Cl130 12.27 8.39 17.43; Cl131 9.69 9.97 17.69; Cl132 12.16 11.64 17.23", "the saddle": "Zn98 12.96 10.38 14.39; Zn104 9.57 10.40 14.39; O106 12.91 7.12 14.32; O112 9.75 7.15 14.46; Zn114 14.46 7.94 15.13; Zn119 11.36 13.08 15.27; Zn120 11.37 7.62 15.36; O128 11.24 9.77 15.38; B129 11.24 9.99 16.74; Cl130 12.47 8.17 17.32; Cl131 9.79 9.68 17.73; Cl132 12.10 11.57 17.27", "the path's end": "Zn98 13.00 10.34 14.40; Zn104 9.56 10.40 14.35; O106 12.91 7.14 14.22; O112 9.76 7.19 14.50; Zn114 14.39 7.82 15.36; Zn119 11.33 13.14 15.16; Zn120 11.43 7.51 15.43; O128 11.26 9.74 15.49; B129 10.99 10.14 16.73; Cl130 12.91 7.31 17.17; Cl131 10.12 9.18 17.90; Cl132 11.44 11.80 17.30"}, "run_times": ["search for the step's paths with the learned potential PET-MAD and D3(BJ) (132 atoms): 1,907 s on 16 vCPUs (AMD EPYC).", "first guesses at the step's saddles with the learned potential PET-MAD and D3(BJ) (132 atoms): 312 s on 16 vCPUs (AMD EPYC).", "searches for saddles and their ends with a learned potential, and not DFT, 3 runs (132 atoms): 3 to 57 s each on one shared H100.", "turning groups about their bonds, with no energies: 4 s on 4 vCPUs (AMD EPYC).", "relaxations with a learned potential, and not DFT, 2 runs (132 atoms): 15 to 28 s each on one shared H100.", "checks of the proposed structures with the learned potential PET-MAD and D3(BJ), 2 runs (132 atoms): 22 to 1,099 s each on 8 vCPUs (AMD EPYC, Intel Xeon).", "r²SCAN+rVV10 relaxation in VASP, with the learned potential PET-MAD choosing the steps, 8 runs (128 to 132 atoms): 808 to 1,873 s each on 32 vCPUs (AMD EPYC, Intel Xeon).", "r²SCAN+rVV10 single point in VASP, after a rough start in RPBE, 12 runs (128 to 132 atoms): 576 to 1,186 s each on 32 vCPUs (AMD EPYC, Intel Xeon).", "r²SCAN+rVV10 relaxation of a molecule in VASP, with the learned potential PET-MAD choosing the steps (4 atoms): 182 s on 8 vCPUs (AMD EPYC).", "r²SCAN+rVV10 single point of a molecule in VASP, after a rough start in RPBE (4 atoms): 108 s on 8 vCPUs (AMD EPYC).", "r²SCAN+rVV10 search for saddles and their ends in VASP, with the learned potential PET-MAD choosing the steps (132 atoms): 10,900 s on 32 vCPUs (Intel Xeon).", "search for the lowest product with the learned potential PET-MAD and D3(BJ) (132 atoms): 308 s on 16 vCPUs (AMD EPYC).", "r²SCAN+rVV10 relaxation in VASP, by a preconditioned L-BFGS (132 atoms): 1,219 s on 32 vCPUs (Intel Xeon).", "rev-vdW-DF2 single point in VASP, after a rough start in RPBE, 5 runs (128 to 132 atoms): 801 to 1,482 s each on 16 vCPUs (AMD EPYC, Intel Xeon).", "RPBE single point in VASP, after a rough start in RPBE, 5 runs (128 to 132 atoms): 518 to 622 s each on 16 vCPUs (AMD EPYC, Intel Xeon).", "HSE06-D3(BJ) single point in VASP, after a rough start in RPBE, 5 runs (128 to 132 atoms): 1,062 to 2,069 s each on 32 vCPUs (AMD EPYC).", "rev-vdW-DF2 single point of a molecule in VASP, after a rough start in RPBE (4 atoms): 46 s on 8 vCPUs (Intel Xeon).", "RPBE single point of a molecule in VASP, after a rough start in RPBE (4 atoms): 14 s on 8 vCPUs (Intel Xeon).", "HSE06-D3(BJ) single point of a molecule in VASP, after a rough start in RPBE (4 atoms): 34 s on 8 vCPUs (AMD EPYC).", "r²SCAN+rVV10 force constants by finite differences in VASP, 4 runs (128 to 132 atoms): 6,703 to 18,091 s each on 32 vCPUs (AMD EPYC, Intel Xeon).", "r²SCAN+rVV10 force constants by finite differences in VASP (4 atoms): 737 s on 8 vCPUs (AMD EPYC)."]}